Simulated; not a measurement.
{"formula": "Zr2Rh4Pd2B", "space_group": "I4/mmm", "property": "plasma frequency and Fermi velocity", "method": {"name": "r²SCAN", "program": "The DFT code and BoltzTraP2 26.3.1", "known_error": "In our tests on 28 metals, its plasma frequencies missed the measured ones by 13% in the median and were mostly too high, most of all in the magnets Fe and FeSn, at 1.7 and 2.6 times the measured."}, "notes": ["BoltzTraP2 interpolated the bands from 349 irreducible k-points. The sums over the Fermi surface are at 300 K, without spin–orbit coupling. The plasma frequency is Drude's, unscreened. All electrons are taken to have one mean free path λ, which isn't calculated. Correlations that make electrons heavier are left out."], "values": {"plasma_frequency_eV": 3.12, "rms_fermi_velocity_1e5_m_per_s": 3.21, "resistivity_times_mean_free_path_1e-16_ohm_m2": 19.4, "lowest_plasma_frequency_eV": 2.89, "highest_plasma_frequency_eV": 3.23, "resistivity_times_mean_free_path_along_best_axis_1e-16_ohm_m2": 17.1, "resistivity_times_mean_free_path_along_worst_axis_1e-16_ohm_m2": 26.4}, "structure": {"cell": {"a": 5.736, "c": 7.971}, "sites": [["Zr", "4d", 0, 0.5, 0.25], ["Rh", "8h", 0.2538, 0.2538, 0], ["Pd", "4e", 0, 0, 0.2612], ["B", "2a", 0, 0, 0]], "relaxed_in": "r²SCAN", "starting_structure": "a calculated one from the Alexandria database"}, "ground_state": {"method": "r²SCAN", "program": "dft", "energy_above_hull_meV_per_atom": 6, "magnetic_order": "none"}, "notes_on_the_results": {"notes": ["The plasma frequency is 3.23 eV in the ab plane and 2.89 along c, with a root mean square of 3.12. On their own k-mesh, these sums have 0.52 states per eV and atom at the Fermi level.", "The resistivity times λ is 17.1 × 10⁻¹⁶ Ω m² in the ab plane and 26.4 along c, with a harmonic mean of 19.4."]}, "run_times": {"this_property": ["r²SCAN single point with band energies, 2 runs (9 atoms, 7×7×7 k-mesh): 16 s (bands at 59 k-points) and 20 s (bands at 150 k-points) on 4 vCPUs (AMD EPYC).", "r²SCAN single point with band energies, 3 runs (9 atoms, 7×7×7 k-mesh): from 11 s (bands at 349 k-points) to 15 s (bands at 320 k-points) on 16 vCPUs (AMD EPYC), summing to 39 s.", "BoltzTraP2, band interpolation and Boltzmann transport, 3 runs (9 atoms, 9 bands): from 6 s (349 irreducible k-points) to 7 s (150 irreducible k-points) on 4 vCPUs (AMD EPYC), summing to 20 s.", "Together these used 14 vCPU-minutes."]}}